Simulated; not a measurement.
{"formula": "Sc3AuN", "space_group": "R-3c", "property": "relaxed structure and formation energy", "method": {"name": "r²SCAN", "program": "our DFT code", "known_error": "On compounds other than oxides and halides in our tests, it missed measured formation enthalpies by 0.06 eV per atom and volumes by 1.6% on average."}, "notes": ["A learned potential took the relaxation's first steps, and DFT finished it. No distortion of lower symmetry was looked for, except any that an order of spins or orbitals brings, so the crystal may be unstable against one.", "The values with spin–orbit coupling rest on a further run, with no atom moved. All the others leave it out. In our tests on six compounds, our DFT code and VASP differed by 0.01 eV per atom on average in the coupling's effect on the formation energy.", "The hull is built from a list of measured and predicted phases of these elements, in the same method. Most of those were relaxed by a learned potential and then loosely by DFT, which in a few left the potential's cell as it was.", "In our tests the cohesive energies of 22 transition metals missed by 0.4 eV per atom on average, and a compound carries its elements' errors in proportion.", "The states at the Fermi level are averaged over about 0.1 eV.", "The formation energy is relative to hcp Sc (ferromagnetic in r²SCAN, unlike the real metal; the moments lower it by about 40 meV per atom), fcc Au and N₂ molecules."], "structure": {"cell": {"a": 6.207, "c": 15.135}, "sites": [["Sc", "18e", 0.4431, 0, 0.25], ["Au", "6a", 0, 0, 0.25], ["N", "6b", 0, 0, 0]], "relaxed_in": "r²SCAN", "before_relaxation": {"source": "a calculated one from the Alexandria database", "space_group": "R-3c", "cell": {"a": 6.246, "c": 15.215}, "sites": [["Sc", "18e", 0.4434, 0, 0.25], ["Au", "6a", 0, 0, 0.25], ["N", "6b", 0, 0, 0]]}}, "values": {"formation_energy_eV_per_atom": -1.331, "energy_above_hull_meV_per_atom": 0, "cohesive_energy_eV_per_atom": 5.39, "band_gap_eV": 0.0, "states_at_fermi_level_per_eV_per_atom": 0.75, "unenhanced_sommerfeld_coefficient_mJ_per_K2_per_mol_of_atoms": 1.77, "density_g_per_cm3": 6.82, "volume_Å3_per_atom": 16.83, "magnetic_order": "none", "formation_energy_with_spin_orbit_eV_per_atom": -1.356, "band_gap_with_spin_orbit_eV": 0.0, "states_at_fermi_level_with_spin_orbit_per_eV_per_atom": 0.78, "dimensions_of_bonding": 3, "is_polar": false, "nearest_neighbours_Å": {"Sc–N": 2.22, "Sc–Au": 2.75}, "neighbours": {"Sc": "2 N at 2.22 Å (162° apart), 4 Au (1 at 2.75, 2 at 3.11 and 1 at 3.46 Å) and 8 Sc (4 at 3.11 and 4 at 3.16 Å)", "Au": "12 Sc (3 at 2.75, 6 at 3.11 and 3 at 3.46 Å)", "N": "6 Sc at 2.22 Å [NSc₆ octahedron]"}, "lowest_mixture_of_other_formulas": [{"formula": "Sc2Au", "space_group": "Pnma", "share_of_atoms": 0.6, "formation_energy_eV_per_atom": -0.715, "structure_is_from": "the Materials Project"}, {"formula": "ScN", "space_group": "Fm-3m", "share_of_atoms": 0.4, "formation_energy_eV_per_atom": -2.18, "structure_is_from": "the Materials Project"}], "energy_above_that_mixture_meV_per_atom": -30}, "notes_on_the_results": {"notes": ["Another structure of this formula, one from OQMD in space group Imma, lies 1 meV per atom below the crystal, which counts as a tie, and has nearly the same volume.", "No lower state came from starting with parallel or opposed spins."]}, "run_times": {"relaxation_and_ground_state": ["The learned potential PET-MAD, first guess at the structure, which DFT may not use (10 atoms): 12 s on 4 vCPUs (AMD EPYC).", "Our DFT code, r²SCAN single point, 7 runs (10 atoms): from 4 s (6×6×6 k-mesh, light settings) to 37 s (6×6×6 k-mesh, spin-polarised, light settings) on 4 vCPUs (AMD EPYC), summing to 2.0 min.", "Our DFT code, r²SCAN single point, 4 runs (spin-polarised, light settings): from 20 s to 41 s (both of those: 20 atoms, 108 k-points) on 16 vCPUs, summing to 1.8 min.", "Our DFT code, r²SCAN relaxation (10 atoms, 6×6×6 k-mesh, 7 steps): 12 s on 16 vCPUs (AMD EPYC).", "Our DFT code, r²SCAN single point with band energies (10 atoms, 7×7×7 k-mesh, bands at 162 k-points): 5 s on 16 vCPUs (AMD EPYC).", "Our DFT code, r²SCAN single point with density of states (10 atoms, 5×5×5 k-mesh, 10×10×10 k-mesh for the density of states): 9 s on 4 vCPUs (AMD EPYC).", "Our DFT code, r²SCAN+SOC single point with density of states (10 atoms, 5×5×5 k-mesh, 10×10×10 k-mesh for the density of states): 40 s on 16 vCPUs (AMD EPYC).", "Together these used 54 vCPU-minutes."]}}